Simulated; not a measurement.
{"formula": "Sc6Ni16Ga7", "space_group": "Fm-3m", "property": "relaxed structure and formation energy", "method": {"name": "r²SCAN", "program": "dft", "known_error": "On alloys and other crystals with few anions or none in our tests, it missed measured formation enthalpies by 0.05 eV per atom and volumes by 1.5% on average. Its competing phases and elements may have used any of our builds. Put on one zero, their energies agreed within 0.13 meV per atom in nine of ten, but about one magnetic run in fifty ended in another state."}, "notes": ["A learned potential took the relaxation's first steps, and DFT finished it. No distortion of lower symmetry was looked for, except any that an order of spins or orbitals brings, so the crystal may be unstable against one.", "The hull is built from a list of measured and predicted phases of these elements, in the same method. Most of those were relaxed by a learned potential and then loosely by DFT, which in a few left the potential's cell as it was.", "In our tests the cohesive energies of 22 transition metals missed by 0.4 eV per atom on average, and a compound carries its elements' errors in proportion.", "The states at the Fermi level are averaged over about 0.1 eV.", "A label such as Ni1 counts that element's sites, in the structure's order.", "The formation energy is relative to hcp Sc (ferromagnetic in r²SCAN, unlike the real metal; the moments lower that metal by about 40 meV per Sc atom), ferromagnetic fcc Ni and α-Ga.", "Our list of phases has no other structure of this formula, so none was compared."], "values": {"formation_energy_eV_per_atom": -0.554, "energy_above_hull_meV_per_atom": 0, "cohesive_energy_eV_per_atom": 4.64, "band_gap_eV": 0.0, "states_at_fermi_level_per_eV_per_atom": 0.77, "unenhanced_sommerfeld_coefficient_mJ_per_K2_per_mol_of_atoms": 1.82, "density_g_per_cm3": 7.22, "volume_Å3_per_atom": 13.47, "magnetic_order": "none", "dimensions_of_bonding": 3, "is_polar": false, "nearest_neighbours_Å": {"Ni–Ga": 2.37, "Sc–Ni": 2.74}, "neighbours": {"Sc": "8 Ni (4 at 2.74 and 4 at 2.85 Å), 4 Ga at 2.93 Å and 4 Sc at 3.55 Å [1 more Ga at 3.29 Å]", "Ni1": "4 Ga (1 at 2.44 and 3 at 2.54 Å), 6 Ni (3 at 2.54 and 3 at 2.82 Å) and 3 Sc at 2.74 Å", "Ni2": "3 Ga at 2.37 Å, 6 Ni (3 at 2.54 and 3 at 2.61 Å) and 3 Sc at 2.85 Å [icosahedron]", "Ga1": "8 Ni at 2.44 Å [cube]", "Ga2": "8 Ni (4 at 2.37 and 4 at 2.54 Å) and 4 Sc at 2.93 Å [icosahedron]"}, "lowest_mixture_of_other_formulas": [{"formula": "ScNi3Ga2", "space_group": "P6_3/mmc", "share_of_atoms": 0.43, "formation_energy_eV_per_atom": -0.555, "structure_is_from": "OQMD"}, {"formula": "Sc6Ni13Ga4", "space_group": "Im-3m", "share_of_atoms": 0.427, "formation_energy_eV_per_atom": -0.562, "structure_is_by_analogy": true}, {"formula": "ScNi4Ga", "space_group": "Cmmm", "share_of_atoms": 0.143, "formation_energy_eV_per_atom": -0.434, "structure_is_by_analogy": true}], "energy_above_that_mixture_meV_per_atom": -14}, "structure": {"cell": {"a": 11.603}, "sites": [["Sc", "24e", 0.2837, 0, 0], ["Ni", "32f", 0.1216, 0.1216, 0.1216], ["Ni", "32f", 0.3294, 0.3294, 0.3294], ["Ga", "4a", 0, 0, 0], ["Ga", "24d", 0, 0.25, 0.25]], "relaxed_in": "r²SCAN", "before_relaxation": {"source": "a guess, made by putting other elements into another crystal's structure, and relaxing or resizing it with learned potentials", "space_group": "Fm-3m", "cell": {"a": 11.602}, "sites": [["Sc", "24e", 0.284, 0, 0], ["Ni", "32f", 0.1218, 0.1218, 0.1218], ["Ni", "32f", 0.329, 0.329, 0.329], ["Ga", "4a", 0, 0, 0], ["Ga", "24d", 0, 0.25, 0.25]]}}, "notes_on_the_results": {"notes": ["The relaxed crystal is itself among the listed phases, one built by analogy with a form of Sc₆Ni₁₆Si₇.", "No lower state came from starting with parallel or opposed spins."]}, "run_times": {"relaxation_and_ground_state": ["The learned potential PET-OMat, first guess at the structure, which DFT may not use (29 atoms): 7 s on 4 vCPUs (Intel Xeon).", "r²SCAN single point, 4 runs (29 atoms): from 15 s (5×5×5 k-mesh, light settings) to 33 s (3×3×3 k-mesh, spin-polarised) on 4 vCPUs, summing to 1.7 min.", "r²SCAN single point, 10 runs (spin-polarised, light settings): from 18 s to 2.4 min (both of those: 29 atoms, 5×5×5 k-mesh) on 16 vCPUs (Intel Xeon), summing to 12 min.", "r²SCAN relaxation (29 atoms, 5×5×5 k-mesh, 5 steps): 15 s on 16 vCPUs (Intel Xeon).", "r²SCAN single point with band energies (29 atoms, 5×5×5 k-mesh, bands at 29 k-points): 15 s on 16 vCPUs (Intel Xeon).", "Together these used 3.4 vCPU-hours."]}}